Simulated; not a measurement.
{"formula": "Ca3Al2O6", "space_group": "I4/mmm", "property": "point defect", "of": {"defect": "interstitial H"}, "method": {"name": "DD-RSH-CAM supercell at one k-point, with the atoms held where r²SCAN left them after a search in PBEsol, and corrected for its size", "program": "VASP 6.6.1, with our DFT code for the band gap and the permittivities, and pydefect 0.10.1 for the correction", "known_error": "Hydrogen's levels were 0.13 eV from measured ones on average in eight semiconductors, though in wide gaps it came out deep where a shallow state is also seen."}, "notes": ["Charges from +1 to −1 were calculated, in a supercell of 99 atoms whose images lie 11.0 Å apart. There, at one mean-value k-point, away from Γ, VASP relaxed ten defect structures with PBEsol, and then, with r²SCAN, the best at each charge that the defect held. A relaxation stops, often at its first step in the second functional, once it is predicted to gain under 4 meV more in the first or 8 meV in the second, and that gain is counted. One that runs out of steps may have up to 50 meV left. The size correction (after Kumagai and Oba) uses a static permittivity of 12.1 to 17.3 by axis.", "VASP then ran DD-RSH-CAM on four of the defect's structures and on the perfect cell, with the atoms held. Those are the states that were stable in r²SCAN or might become so, and the hybrid hasn't tested any other charge. The valence-band top is the perfect cell's highest level, moved by r²SCAN's step from its k-point to the true top, and the gap of 5.9 eV is DD-RSH-CAM's by our DFT code. DD-RSH-CAM's share of exact exchange falls from 100% at short range to 30% at long range, which is the inverse of the crystal's electronic permittivity, and is half way between at 0.3 Å.", "Only its likeliest places were calculated, so a lower one may have been missed. Only the nearest neighbours are listed, so longer bonds may be left out.", "In our tests on nine oxides of Zn, Cd or main-group metals, DD-RSH-CAM's gap was always wider than the measured one, by 0.7 eV on average. So this gap may be too wide, and levels may lie nearer one edge or both than is given.", "The remaining notes are on the crystal's structure and ground state.", "The gap in r²SCAN is typically 20 to 30% too narrow, by our tests."], "values": {"host_band_gap_eV": 5.88, "stable_charges": [1, -1], "transition_levels": [{"charges": "+1/-1", "above_valence_band_eV": 2.97, "below_conduction_band_eV": 2.91}]}, "structure": {"cell": {"a": 3.655, "c": 18.892}, "sites": [["Ca", "2a", 0, 0, 0], ["Ca", "4e", 0, 0, 0.1829], ["Al", "4e", 0, 0, 0.3975], ["O", "4e", 0, 0, 0.3031], ["O", "8g", 0, 0.5, 0.0832]], "relaxed_in": "r²SCAN", "starting_structure": "a calculated one from the Open Quantum Materials Database"}, "ground_state": {"method": "r²SCAN", "program": "our DFT code", "energy_above_hull_meV_per_atom": 42, "magnetic_order": "none"}, "notes_on_the_results": {"notes": ["As the Fermi level rises through the gap, the defect's charge goes from +1 to −1. (+1/−1) lies 2.97 eV above the valence-band top and 2.91 eV below the conduction-band bottom. It takes more than one electron at once (negative U), and there the charge 0 lies 1.71 eV higher.", "Counting from the valence-band top, the study from r²SCAN's energies, in HSE06's gap of 4.2 eV, has (+1/−1) at 1.65 eV. That puts (+1/−1) 2.56 eV below HSE06's conduction-band bottom.", "At a charge of +1, it has 1 O at 0.97 Å. At a charge of −1, it has 2 Al at 1.81 Å and 4 Ca at 2.53 Å."]}, "run_times": {"this_property": ["Our DFT code, r²SCAN DFPT permittivity and Born charges with their ground state (11 atoms, 100 k-points, further k-points of its own for the field's response): 18 s on 4 vCPUs (Intel Xeon 6975P-C).", "Our DFT code, RPA@r²SCAN dielectric matrix at one q-point with its ground state (11 atoms, 9 k-points, 1,132 empty bands, 150 eV screening cutoff): 18 s on 16 vCPUs (Intel Xeon).", "Our DFT code, DD-RSH-CAM single point (11 atoms, 49 k-points): 20 s on 16 vCPUs (AMD EPYC).", "Our DFT code, DD-RSH-CAM's screened stand-in single point with band energies (11 atoms, 49 k-points, bands at 1 k-point): 11 s on 16 vCPUs (AMD EPYC).", "Our DFT code, r²SCAN single point (11 atoms, 100 k-points): 6 s on 4 vCPUs (Intel Xeon Platinum 8488C).", "Our DFT code, HSE06 single point with band energies (11 atoms, 49 k-points, bands at 1 k-point): 10 s on 16 vCPUs (AMD EPYC).", "Our DFT code, r²SCAN single point with band energies (11 atoms, 144 k-points, bands at 4 k-points): 5 s on 4 vCPUs (Intel Xeon 6975P-C).", "Our DFT code, r²SCAN DFPT Γ-point phonons, permittivity and Born charges with their ground state (11 atoms, 100 k-points, further k-points of its own for the field's response): 15 s on 16 vCPUs (AMD EPYC).", "pydefect, finite-size charge corrections, 19 runs: 2 to 5 s each on 4 vCPUs, summing to 50 s.", "Its runs, timed or not, include those on the perfect crystal, and the semilocal search for the defect's structures."]}}